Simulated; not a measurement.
{"formula": "Gd6MoO12", "space_group": "R-3", "property": "surface energy and band edges", "of": {"face": "(2 1 -3 4)", "termination": "GdO2, with Gd4MoO8 at 0.33 Å beneath it as cut"}, "method": {"name": "r²SCAN on a slab, with HSE06 for the band edges that are marked so", "program": "dft", "known_error": "Magnets with a gap are untested, and on ten faces of other crystals ionisation energies were on average 0.8 eV too low in r²SCAN and 0.4 eV off in HSE06, and up to 1.7 and 1.1 too low."}, "notes": ["The slab was started in the crystal's magnetic order, and no other was tried at the face.", "The band edges are the crystal's own, and leave out the face's states in the gap.", "The moments are sizes, for each element's outermost atoms, however deep those lie. Each is within a sphere whose radius is about 0.4 of its atom's shortest bond, so a change in that bond at the face changes the value by that alone.", "The cut breaks 15.7 Gd–O (2.22 to 2.68 Å) and 1.4 Mo–O (1.94 Å) bonds per nm², for the two new faces together.", "The slab's atoms weren't shaken in DFT, so any distortion that orders the orbitals at the face may have been missed. In our tests with a U on six faces whose ions have a choice of orbitals, shaking lowered two surface energies, by 12 and 23%.", "The slab is bare and stoichiometric. A learned potential (PET-OMat, with Tb for Gd) chose its cut and starting positions, from which r²SCAN relaxed it, with its middle held. A reconstruction may have been missed.", "The remaining notes are on the crystal's structure and ground state.", "The gap in r²SCAN is typically 20 to 30% too narrow, by our tests.", "r²SCAN can choose the wrong magnetic order, or give one to a crystal that really has none."], "values": {"surface_energy_J_per_m2": 1.15, "ionisation_energy_eV": 5.33, "electron_affinity_eV": 2.91, "ionisation_energy_hse06_eV": 6.1, "electron_affinity_hse06_eV": 2.6, "gap_at_face_eV": 1.59, "filled_surface_states_above_valence_top_eV": 0.83, "tensile_surface_stress_averaged_over_directions_N_per_m": 0.2, "outer_atoms_move_out_from_slab_middle_A": {"Gd": -0.21, "O": {"least": -0.21, "greatest": 0.05}}, "moment_within_spheres_of_topmost_atoms_μB": {"Gd": 6.8}, "their_moment_within_spheres_in_the_crystal_μB": {"Gd": 6.83}}, "structure": {"cell": {"a": 9.884, "c": 9.473}, "sites": [["Gd", "18f", 0.0445, 0.2563, 0.6447], ["Mo", "3a", 0, 0, 0], ["O", "18f", 0.0342, 0.2243, 0.4014], ["O", "18f", 0.0392, 0.1812, 0.8895]], "relaxed_in": "r²SCAN", "starting_structure": "a guess, made by putting other elements into another crystal's structure, and relaxing or resizing it with learned potentials", "slab": {"atoms": 171, "thickness_A": 17.2, "surface_cell": {"a": 6.52, "b": 21.52, "gamma": 95.2}}}, "ground_state": {"method": "r²SCAN", "program": "dft", "energy_above_hull_meV_per_atom": 0, "magnetic_order": "antiferromagnetic"}, "run_times": {"this_property": ["The learned potential PET-OMat, first guess at the structure, which DFT may not use (19 atoms): 15 s on 4 vCPUs (AMD EPYC).", "The learned potential PET-OMat, screening and relaxations of candidate slabs, 5 runs: from 15 s (at most 96 atoms) to 11 min (at most 96 atoms, 13 faces) on 16 vCPUs (AMD EPYC), summing to 21 min.", "r²SCAN relaxation in a fixed cell, 6 runs (spin-polarised, cell with vacuum): from 61 s (76 atoms, 4 k-points, 7 steps) to 10 min (171 atoms, 3 k-points, 9 steps) on 16 vCPUs (AMD EPYC), summing to 25 min.", "r²SCAN single point, 9 runs (spin-polarised, cell with vacuum): from 43 s (76 atoms, 4 k-points) to 6.1 min (171 atoms, 4 k-points) on 16 vCPUs (AMD EPYC), summing to 21 min.", "r²SCAN single point, 3 runs (19 atoms, spin-polarised): from 60 s (52 k-points) to 84 s (72 k-points) on 4 vCPUs (AMD EPYC), summing to 3.5 min.", "r²SCAN single point with band energies, 3 runs (spin-polarised, cell with vacuum): from 4.0 min (114 atoms, 9 k-points, bands at 6 k-points) to 13 min (171 atoms, 4 k-points, bands at 11 k-points) on 16 vCPUs (AMD EPYC), summing to 25 min.", "r²SCAN single point with band energies (19 atoms, 54 k-points, bands at 1 k-point, spin-polarised): 24 s on 4 vCPUs (AMD EPYC).", "HSE06 single point with band energies (19 atoms, 54 k-points, bands at 4 k-points, spin-polarised): 3.5 min on 16 vCPUs (Intel Xeon).", "HSE06 single point, 3 runs (spin-polarised, cell with vacuum): from 2.8 min (57 atoms, 4 k-points) to 8.2 min (114 atoms, 2 k-points) on 16 vCPUs (AMD EPYC), summing to 16 min.", "Together these used 30 vCPU-hours.", "These runs were for 3 cuts of its faces together."]}}